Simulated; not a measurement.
{"formula": "Ba3In2WO9", "space_group": "Immm", "property": "effective masses", "method": {"name": "r²SCAN without spin–orbit coupling or phonons, as the bare bands' conductivity masses, averaged over each edge's carriers at 300 K", "program": "The DFT code and BoltzTraP2 26.3.1", "known_error": "In our tests against HSE06 with spin–orbit coupling, r²SCAN's mean masses were 8% off for the electrons of 12 semiconductors and 13% off for the holes of nine, which were mostly too light."}, "notes": ["A carrier's mass is the harmonic mean over directions.", "The distance to the next band is the least at one k-point, among the states within 0.1 eV of the edge.", "Spin–orbit coupling on its heavy atoms can change the masses markedly.", "Coordinates of k are in the reciprocal axes of the conventional cell.", "The remaining notes are on the crystal's structure and ground state.", "The gap in r²SCAN is typically 20 to 30% too narrow, by our tests."], "caution": "The crystal's structure or ground state is in some doubt; see the notes after the results.", "structure": {"cell": {"a": 5.891, "b": 8.334, "c": 17.685}, "sites": [["Ba", "4g", 0, 0.234, 0], ["Ba", "8l", 0, 0.2586, 0.3383], ["In", "2b", 0, 0.5, 0.5], ["In", "2c", 0.5, 0.5, 0], ["In", "4i", 0, 0, 0.1701], ["W", "4j", 0.5, 0, 0.3332], ["O", "4h", 0, 0.2424, 0.5], ["O", "8l", 0, 0.2694, 0.1714], ["O", "8m", 0.2495, 0, 0.0872], ["O", "8m", 0.2636, 0, 0.2563], ["O", "8m", 0.2713, 0, 0.4095]], "relaxed_in": "r²SCAN", "starting_structure": "a calculated one from the Materials Project"}, "values": {"electron_mass_mₑ": 2.7, "electron_masses_by_direction_mₑ": {"along a": 1.2, "along c": 5.4, "along b": 15}, "electron_density_of_states_mass_mₑ": 3.9, "effective_density_of_conduction_states_at_300_K_per_cm3": 2e+20, "conduction_bottom_at": "zone-boundary point k = (0, 0, 1)", "distance_to_the_next_conduction_band_eV": 0.01, "hole_mass_mₑ": 1.3, "hole_masses_by_direction_mₑ": {"along a": 0.44, "along c": 18, "along b": 48}, "hole_density_of_states_mass_mₑ": 3.3, "effective_density_of_valence_states_at_300_K_per_cm3": 1.5e+20, "valence_top_at": "Γ", "distance_to_the_next_valence_band_eV": 0.22}, "ground_state": {"method": "r²SCAN", "program": "dft", "energy_above_hull_meV_per_atom": 0, "magnetic_order": "none"}, "notes_on_the_results": {"notes": ["The remaining notes are on the crystal's structure and ground state.", "Learned potentials relaxed some other structures of this formula and put them higher, and DFT didn't calculate them, so one may still be lower."]}, "run_times": {"this_property": ["r²SCAN single point with band energies, 5 runs (30 atoms, 24 k-points): from 14 s (bands at 30 k-points) to 71 s (bands at 320 k-points) on 16 vCPUs (AMD EPYC), summing to 4.1 min.", "BoltzTraP2, band interpolation and Boltzmann transport (30 atoms, 10 bands, 421 irreducible k-points): 6 s on 4 vCPUs (AMD EPYC).", "Together these used 65 vCPU-minutes."]}}